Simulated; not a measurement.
{"film": "amorphous Sc₂O₃", "guest": "Os", "method": "Plane-wave PAW DFT in our DFT code, at Γ, in fixed periodic cells with one added atom of the guest. Many starts were proposed by a learned potential, and r²SCAN found every structure here, with a cutoff of 330 eV, coarse grids and a held total spin. Energies are single points at those structures, with a free spin and the program's search for lower electronic states, in r²SCAN, r²SCAN+rVV10 and PBEsol at 570 eV, and in HSE06 and DD-PBE0 at 510 eV. (The cutoffs are smooth, and the program's warnings quote their upper ends, 10% higher.) Another method may prefer another site, spin or path than r²SCAN's. DD-PBE0 is PBE0 with 1/ε∞ of exact exchange, here 0.23. A full shell with a wide gap was tested for a magnetic state only in r²SCAN. There is no spin–orbit coupling, and no thermal or zero-point term. A cell's highest filled and lowest empty Kohn–Sham levels are given where they lie at the guest, shifted for its images, which can put them outside the gap.", "cells": "The film is modelled by 6 periodic cells, with no surface, which were chosen from 11 for a low energy and a wide gap. First the learned potential PET-MAD-S 1.6 quenched them from the melt at a median rate of about 300 K/ps, with springs to keep hot anions from pairing. r²SCAN, in an earlier build of our DFT code, then aged each by keeping whichever of over 100 local disturbances lowered it, and r²SCAN+rVV10 relaxed it to zero stress. This record uses 2 of them.", "check_against_measurements": "We found no measured energy of solution or charge level to check these against. Ten ions' bonds in silica, two silicate glasses and As₂Se₃ were a mean of 3.7% from those in X-ray absorption, and mostly too long, which missed our mark of 3%. The measured ions have compensating charges nearby, which these lack, and six are in a glass of another composition.", "known_errors": "Cells scatter by a median 0.14 eV, and in 10 trials another seed's first search moved the stablest energy by a mean of 0.15 eV (each about 6% of a typical one), and at worst by 0.65 eV. In cells four times as large, 9 energies at charge +1 moved by a mean of 0.02 eV (about 1%), 16 at +2 by 0.10 eV (2%), and 10 at higher charges by 0.25 eV (5%), and at worst by 0.53 eV. About a tenth of charged sites have a potential that is centred away from the guest, and can be further off. VASP's r²SCAN, at the same structures, differed from 21 energies of solution by a mean of 0.04 eV (1.5%). A search twice as hard found a site over 0.1 eV lower for 16 of 81 charges, and ended that much higher for 3. Real films have rarer and deeper sites, and other defects, than a few small cells do, and their density may differ.", "film_alone": {"atoms_in_a_cell": {"O": 63, "Sc": 42}, "density_g_per_cm3": 3.88, "r²SCAN_permittivity_at_Γ_as_a_median_of_three_cells": {"static": 20.17, "optical": 4.29}, "gap_at_Γ_eV": {"r²SCAN": 4.35, "r²SCAN+rVV10": 4.34, "PBEsol": 3.83, "HSE06": 5.58, "DD-PBE0": 6.14}}, "definitions": "An energy of solution is that of moving one atom from its own crystal (hcp Os, relaxed in each semilocal method on a dense mesh), or from the vacuum, to the lowest site found in a cell. Any electrons go to or from the middle of that method's gap. A real contact sets another Fermi level, and each eV higher adds the charge × 1 eV, so a negative energy needn't mean that the metal dissolves. A charge is the whole cell's, and needn't be the guest's oxidation state. Its images are corrected by Kumagai and Oba's scheme. Charges from −1 to +4 were tried. A learned potential relaxed over 100 starts in a cell, in its voids and its bonds, and at each charge r²SCAN relaxed the lowest few and some others. In cell 2 r²SCAN also started from low sites found there for Ga, Bi and Au. The guest replaces no atom, so a slow reaction with the film could end lower. A charge has values only if r²SCAN leaves no loose electron, hole or spin in the film in at least half of the cells, though the film's own bonds may take up or give a pair of electrons. A level under 0 or over the gap lies in a band. Two of the film's atoms count as bonded up to 0.33 Å over their covalent radii's sum, unless both are Si, Ge, B or P and they share two or more N, O or C neighbours. A bond is listed as broken or made only if their distance also changes by over 0.5 Å, and a metal's contacts with metals, Si or Ge aren't listed.", "stablest_charge_at_mid-gap": {"r²SCAN": "+3", "r²SCAN+rVV10": "+3", "PBEsol": "+2", "HSE06": "+3", "DD-PBE0": "+3"}, "its_mean_energy_of_solution_eV": {"from_its_crystal": {"r²SCAN": 3.32, "r²SCAN+rVV10": 3.22, "PBEsol": 3.35}, "from_the_free_atom": {"r²SCAN": -4.77, "r²SCAN+rVV10": -5.34, "PBEsol": -6.11, "HSE06": -4.45, "DD-PBE0": -4.46}}, "references'_moments_μB": {"the_free_atom": 4.0}, "mean_charge_levels_over_the_valence_edge_eV": {"r²SCAN": {"+4/+3": 1.72, "+3/+2": 2.26, "+2/+1": 2.68, "+1/0": 2.87, "0/−1": 3.3}, "r²SCAN+rVV10": {"+4/+3": 1.7, "+3/+2": 2.27, "+2/+1": 2.67, "+1/0": 2.87, "0/−1": 3.3}, "PBEsol": {"+4/+3": 1.58, "+3/+2": 1.79, "+2/+1": 2.35, "+1/0": 2.5, "0/−1": 3.16}, "HSE06": {"+4/+3": 2.46, "+3/+2": 2.87, "+2/+1": 3.54, "+1/0": 3.64, "0/−1": 4.16}, "DD-PBE0": {"+4/+3": 2.74, "+3/+2": 3.16, "+2/+1": 3.8, "+1/0": 3.91, "0/−1": 4.43}}, "methods_agree_on": {"the_stablest_charge": false, "the_sign_from_its_crystal": true, "the_sign_from_the_free_atom": true}, "by_charge": {"−1": {"mean_from_its_crystal_eV": {"r²SCAN": 5.73, "r²SCAN+rVV10": 5.65, "PBEsol": 5.62}, "mean_from_the_free_atom_eV": {"r²SCAN": -2.36, "r²SCAN+rVV10": -2.91, "PBEsol": -3.84, "HSE06": -1.4, "DD-PBE0": -1.45}, "r²SCAN_lowest_sites": {"cell 1": {"from_its_crystal_eV": 5.96, "charge_correction_in_that_eV": 0.1, "film's_bonds_changed": {"broken": {"Sc–O": 1}, "made": {"Sc–O": 1}}, "neighbours_Å": "O 1.97, O 2.01, Sc 2.65, Sc 2.88", "guest's_Bader_charge_e": -0.31, "cell's_moment_μB": 1.0, "guest's_Hirshfeld_moment_μB": 0.82, "highest_filled_level": {"over_the_film's_valence_edge_eV": 2.34, "share_on_the_guest": 0.63}, "lowest_empty_level": {"over_the_film's_valence_edge_eV": 3.74, "share_on_the_guest": 0.57}, "atoms_within_3.6_Å_of_the_guest_xyz": "O 0.51 0.59 1.81; O -0.22 -0.48 -1.94; Sc -1.09 1.53 -1.87; Sc -0.99 -0.73 2.42; O 2.38 -1.43 -0.05; Sc -0.18 2.39 1.42; Sc -2.76 0.77 0.30; Sc 1.22 -2.08 -1.62; Sc 2.25 -0.53 1.81; O 0.93 1.99 -2.18; O -1.72 2.57 -0.17; O 2.96 1.03 0.48; O -0.33 -3.12 -0.61; O -3.03 -1.34 0.54; O -2.91 0.43 -1.70; O 0.90 -1.82 2.77"}, "cell 2": {"from_its_crystal_eV": 5.5, "charge_correction_in_that_eV": 0.09, "film's_bonds_changed": "none", "neighbours_Å": "O 1.98, O 2.02, Sc 2.51, O 2.59, Sc 2.70, Sc 2.92", "guest's_Bader_charge_e": -0.29, "cell's_moment_μB": 1.0, "guest's_Hirshfeld_moment_μB": 0.78, "highest_filled_level": {"over_the_film's_valence_edge_eV": 2.45, "share_on_the_guest": 0.52}, "lowest_empty_level": {"over_the_film's_valence_edge_eV": 3.85, "share_on_the_guest": 0.55}, "atoms_within_3.6_Å_of_the_guest_xyz": "O 0.19 -0.05 -1.97; O -0.55 0.08 1.94; Sc -1.95 -1.25 0.97; O 2.30 -0.03 1.19; Sc -1.82 0.96 -1.74; Sc -0.66 -1.97 -1.76; Sc 1.07 1.37 2.15; Sc 2.15 -1.90 0.57; O -0.04 2.73 1.10; O 0.90 -2.92 -0.86; Sc 1.27 1.60 -2.47; O -3.20 -0.34 -0.47; O 2.98 0.72 -1.63; O -2.65 2.34 -0.46"}}}, "0": {"mean_from_its_crystal_eV": {"r²SCAN": 4.6, "r²SCAN+rVV10": 4.52, "PBEsol": 4.37}, "mean_from_the_free_atom_eV": {"r²SCAN": -3.48, "r²SCAN+rVV10": -4.04, "PBEsol": -5.09, "HSE06": -2.77, "DD-PBE0": -2.81}, "r²SCAN_lowest_sites": {"cell 1": {"from_its_crystal_eV": 4.56, "film's_bonds_changed": {"broken": {"Sc–O": 2}, "made": {"Sc–O": 2}}, "neighbours_Å": "O 2.05, O 2.10, O 2.11, O 2.13, Sc 2.62, Sc 2.65, Sc 3.03", "guest's_Bader_charge_e": 0.21, "cell's_moment_μB": 0, "highest_filled_level": {"over_the_film's_valence_edge_eV": 2.27, "share_on_the_guest": 0.6}, "atoms_within_3.6_Å_of_the_guest_xyz": "O 1.40 0.55 -1.39; O -1.22 1.48 -0.85; O -1.66 -0.34 1.25; O 1.12 -1.81 0.11; Sc -1.27 1.96 1.20; Sc -0.47 -2.19 1.42; Sc -2.52 -0.87 -0.60; O -1.18 -0.94 -2.31; Sc 0.63 2.50 -1.05; Sc 0.69 0.27 2.94; O -1.47 -2.72 -0.24; Sc 2.78 -1.01 -0.94; Sc 0.60 -0.17 -3.10; Sc 0.16 -2.89 -1.47; O 1.95 1.64 2.17; O 0.12 3.46 0.69"}, "cell 2": {"from_its_crystal_eV": 4.64, "film's_bonds_changed": "none", "neighbours_Å": "O 1.90, O 2.07, O 2.08", "guest's_Bader_charge_e": 0.1, "cell's_moment_μB": 0, "highest_filled_level": {"over_the_film's_valence_edge_eV": 2.28, "share_on_the_guest": 0.57}, "lowest_empty_level": {"over_the_film's_valence_edge_eV": 3.74, "share_on_the_guest": 0.43}, "atoms_within_3.6_Å_of_the_guest_xyz": "O -0.45 0.07 -1.85; O -0.89 0.15 1.86; O 1.71 -0.03 1.19; Sc 1.74 -1.94 0.53; Sc 0.64 1.50 2.18; Sc -2.24 -1.16 1.02; Sc -1.05 -1.94 -1.75; O 2.49 0.76 -1.60; Sc 0.83 1.69 -2.47; O 0.49 -2.95 -0.90; O -0.48 2.86 1.16; Sc -2.32 1.12 -1.85; Sc 3.26 1.10 0.19; O -3.44 -0.27 -0.47"}}}, "+1": {"mean_from_its_crystal_eV": {"r²SCAN": 3.91, "r²SCAN+rVV10": 3.82, "PBEsol": 3.78}, "mean_from_the_free_atom_eV": {"r²SCAN": -4.18, "r²SCAN+rVV10": -4.74, "PBEsol": -5.68, "HSE06": -3.62, "DD-PBE0": -3.64}, "r²SCAN_lowest_sites": {"cell 1": {"from_its_crystal_eV": 4.03, "charge_correction_in_that_eV": 0.06, "film's_bonds_changed": "none", "neighbours_Å": "O 2.05, O 2.07, O 2.11, O 2.14, O 2.26, Sc 2.63", "guest's_Bader_charge_e": 0.69, "cell's_moment_μB": 1.0, "guest's_Hirshfeld_moment_μB": 0.62, "highest_filled_level": {"over_the_film's_valence_edge_eV": 1.88, "share_on_the_guest": 0.5}, "lowest_empty_level": {"over_the_film's_valence_edge_eV": 3.21, "share_on_the_guest": 0.43}, "atoms_within_3.6_Å_of_the_guest_xyz": "O -0.36 1.47 -1.39; O -1.29 -0.91 -1.34; O 1.46 0.70 1.35; O 1.08 -1.74 0.63; O -1.04 -0.23 1.99; Sc 1.18 2.34 -0.17; Sc 0.06 -2.61 -1.01; Sc 2.70 -0.71 -0.44; Sc -2.43 0.86 -1.39; Sc 0.90 -1.10 2.59; Sc 0.88 0.36 -2.82; Sc -1.10 1.79 2.12; O 1.56 -1.55 -2.14; O 2.51 1.24 -1.55; O -2.71 1.74 0.44; O 0.05 3.33 1.29"}, "cell 2": {"from_its_crystal_eV": 3.78, "charge_correction_in_that_eV": 0.04, "film's_bonds_changed": {"broken": {"Sc–O": 4}, "made": {"Sc–O": 6}}, "neighbours_Å": "O 1.93, O 1.97, O 2.00, O 2.18, Sc 2.65", "guest's_Bader_charge_e": 0.65, "cell's_moment_μB": 1.0, "guest's_Hirshfeld_moment_μB": 0.74, "highest_filled_level": {"over_the_film's_valence_edge_eV": 2.23, "share_on_the_guest": 0.62}, "lowest_empty_level": {"over_the_film's_valence_edge_eV": 3.47, "share_on_the_guest": 0.54}, "atoms_within_3.6_Å_of_the_guest_xyz": "O -1.19 0.65 -1.37; O 1.56 1.04 -0.62; O 1.46 -1.17 0.73; O -1.87 -0.61 0.94; Sc -0.05 -1.49 2.18; Sc 2.38 -0.73 -1.24; Sc -2.65 1.12 0.01; Sc 1.72 2.20 1.14; O -0.96 -3.13 1.12; O 1.33 -2.52 -2.00; Sc -2.13 -0.55 -2.71; Sc -2.62 -2.34 0.15; O -1.68 -2.61 -1.75"}}}, "+2": {"mean_from_its_crystal_eV": {"r²SCAN": 3.4, "r²SCAN+rVV10": 3.32, "PBEsol": 3.35}, "mean_from_the_free_atom_eV": {"r²SCAN": -4.69, "r²SCAN+rVV10": -5.24, "PBEsol": -6.11, "HSE06": -4.37, "DD-PBE0": -4.37}, "r²SCAN_lowest_sites": {"cell 1": {"from_its_crystal_eV": 3.26, "charge_correction_in_that_eV": 0.29, "film's_bonds_changed": {"broken": {"Sc–O": 13}, "made": {"Sc–O": 13}}, "neighbours_Å": "O 2.10, O 2.11, O 2.11, O 2.11, O 2.12, O 2.14, Sc 2.63, Sc 2.67", "guest's_Bader_charge_e": 1.12, "cell's_moment_μB": 0, "highest_filled_level": {"over_the_film's_valence_edge_eV": 1.69, "share_on_the_guest": 0.6}, "atoms_within_3.6_Å_of_the_guest_xyz": "O 0.89 -1.85 0.40; O -1.61 -0.73 1.14; O 1.56 0.66 -1.25; O -0.90 -1.09 -1.57; O 1.14 0.79 1.61; O -1.21 1.70 -0.49; Sc -1.09 -2.39 0.05; Sc -0.11 2.40 1.17; Sc -0.54 0.01 2.73; Sc 0.77 -0.43 -2.84; Sc 0.62 2.38 -1.84; Sc 2.78 1.45 0.32; Sc -2.28 0.30 -2.21; Sc -3.02 0.96 0.96; Sc 2.39 -1.45 1.84; O 1.30 3.16 -0.08; O -1.52 1.81 2.53; O -0.59 1.16 -3.22"}, "cell 2": {"from_its_crystal_eV": 3.54, "charge_correction_in_that_eV": 0.24, "film's_bonds_changed": {"broken": {"Sc–O": 4}, "made": {"Sc–O": 6}}, "neighbours_Å": "O 1.89, O 1.92, O 2.02, O 2.10", "guest's_Bader_charge_e": 1.02, "cell's_moment_μB": 2.0, "guest's_Hirshfeld_moment_μB": 1.46, "highest_filled_level": {"over_the_film's_valence_edge_eV": 1.73, "share_on_the_guest": 0.48}, "lowest_empty_level": {"over_the_film's_valence_edge_eV": 2.66, "share_on_the_guest": 0.6}, "atoms_within_3.6_Å_of_the_guest_xyz": "O 1.51 1.00 -0.53; O -1.16 0.75 -1.33; O 1.41 -1.25 0.74; O -1.77 -0.60 0.97; Sc 0.02 -1.53 2.28; Sc 2.48 -0.77 -1.17; Sc -2.62 1.14 0.09; Sc 1.81 2.27 1.29; Sc -2.09 -0.56 -2.64; O -1.62 -2.54 -1.64; O -0.92 -3.12 1.20; O 1.39 -2.52 -1.93; Sc -2.60 -2.35 0.23"}}}, "+3": {"mean_from_its_crystal_eV": {"r²SCAN": 3.32, "r²SCAN+rVV10": 3.22, "PBEsol": 3.47}, "mean_from_the_free_atom_eV": {"r²SCAN": -4.77, "r²SCAN+rVV10": -5.34, "PBEsol": -5.99, "HSE06": -4.45, "DD-PBE0": -4.46}, "r²SCAN_lowest_sites": {"cell 1": {"from_its_crystal_eV": 3.08, "charge_correction_in_that_eV": 0.55, "film's_bonds_changed": {"broken": {"Sc–O": 14}, "made": {"Sc–O": 15}}, "neighbours_Å": "O 1.98, O 2.03, O 2.04, O 2.11, O 2.14, O 2.15", "guest's_Bader_charge_e": 1.51, "cell's_moment_μB": 1.0, "guest's_Hirshfeld_moment_μB": 0.71, "highest_filled_level": {"over_the_film's_valence_edge_eV": 1.39, "share_on_the_guest": 0.55}, "lowest_empty_level": {"over_the_film's_valence_edge_eV": 2.48, "share_on_the_guest": 0.58}, "atoms_within_3.6_Å_of_the_guest_xyz": "O 1.06 -1.63 0.33; O 1.44 0.75 -1.22; O -1.57 -0.69 1.11; O -1.00 -1.04 -1.54; O -1.21 1.72 -0.42; O 1.11 0.87 1.62; Sc -0.59 0.09 2.76; Sc -0.10 2.55 1.25; Sc -1.72 -2.35 -0.04; Sc 0.66 -0.38 -2.84; Sc 2.76 1.53 0.38; Sc 0.60 2.51 -1.86; Sc -2.32 0.39 -2.20; Sc 2.38 -1.35 1.89; Sc -3.04 1.03 1.02; O -0.67 1.23 -3.18; O 1.27 3.25 -0.08; O -1.57 1.85 2.51"}, "cell 2": {"from_its_crystal_eV": 3.56, "charge_correction_in_that_eV": 0.6, "film's_bonds_changed": {"broken": {"Sc–O": 35}, "made": {"Sc–O": 40}}, "neighbours_Å": "O 1.92, O 1.94, O 1.94, O 2.04", "guest's_Bader_charge_e": 1.45, "cell's_moment_μB": 3.0, "guest's_Hirshfeld_moment_μB": 2.12, "highest_filled_level": {"over_the_film's_valence_edge_eV": 0.74, "share_on_the_guest": 0.5}, "lowest_empty_level": {"over_the_film's_valence_edge_eV": 2.3, "share_on_the_guest": 0.63}, "atoms_within_3.6_Å_of_the_guest_xyz": "O -0.76 0.49 1.70; O -0.38 1.77 -0.70; O 0.16 -0.51 -1.87; O 0.31 -1.92 0.63; Sc -1.73 0.72 -2.24; O -2.63 -0.89 -1.32; Sc -0.48 -1.48 2.66; Sc 2.07 -2.21 -0.63; Sc -3.10 0.11 0.67; O -2.39 -1.66 1.50; Sc -2.22 -2.63 -0.34; O -2.97 1.74 -0.64; O 2.95 -0.62 -1.90; Sc -1.74 3.12 0.44"}}}, "+4": {"mean_from_its_crystal_eV": {"r²SCAN": 3.77, "r²SCAN+rVV10": 3.69, "PBEsol": 3.81}, "mean_from_the_free_atom_eV": {"r²SCAN": -4.32, "r²SCAN+rVV10": -4.87, "PBEsol": -5.66, "HSE06": -4.12, "DD-PBE0": -4.13}, "r²SCAN_lowest_sites": {"cell 1": {"from_its_crystal_eV": 3.43, "charge_correction_in_that_eV": 1.02, "film's_bonds_changed": {"broken": {"Sc–O": 14}, "made": {"Sc–O": 15}}, "neighbours_Å": "O 1.89, O 2.03, O 2.04, O 2.04, O 2.07, O 2.08", "guest's_Bader_charge_e": 1.89, "cell's_moment_μB": 2.0, "guest's_Hirshfeld_moment_μB": 1.33, "highest_filled_level": {"over_the_film's_valence_edge_eV": 0.82, "share_on_the_guest": 0.53}, "lowest_empty_level": {"over_the_film's_valence_edge_eV": 2.02, "share_on_the_guest": 0.58}, "atoms_within_3.6_Å_of_the_guest_xyz": "O 1.04 -1.54 0.34; O 1.43 0.80 -1.20; O -1.00 -0.97 -1.48; O -1.56 -0.65 1.15; O -1.12 1.71 -0.32; O 1.00 0.94 1.56; Sc -0.63 0.17 2.82; Sc 0.66 -0.29 -2.85; Sc -1.81 -2.32 0.02; Sc -0.04 2.73 1.39; Sc 0.57 2.58 -1.79; Sc 2.76 1.59 0.38; Sc -2.37 0.43 -2.18; Sc 2.38 -1.31 1.95; Sc -3.06 1.08 1.07; O -0.70 1.28 -3.13; O -1.58 1.93 2.53; O 1.28 3.32 -0.03; O 0.76 -1.26 3.25"}, "cell 2": {"from_its_crystal_eV": 4.11, "charge_correction_in_that_eV": 0.94, "film's_bonds_changed": {"broken": {"Sc–O": 13}, "made": {"Sc–O": 13}}, "neighbours_Å": "O 1.88, O 1.97, O 2.01, O 2.11, O 2.13, O 2.14, Sc 2.69", "guest's_Bader_charge_e": 1.91, "cell's_moment_μB": 2.0, "guest's_Hirshfeld_moment_μB": 1.28, "highest_filled_level": {"over_the_film's_valence_edge_eV": 0.97, "share_on_the_guest": 0.5}, "lowest_empty_level": {"over_the_film's_valence_edge_eV": 2.52, "share_on_the_guest": 0.52}, "atoms_within_3.6_Å_of_the_guest_xyz": "O -1.13 0.64 1.36; O 1.01 -0.92 -1.42; O 1.77 0.74 0.60; O -0.37 1.57 -1.36; O -1.70 -1.09 -0.65; O 0.75 -1.61 1.20; Sc -0.34 -2.67 -0.18; Sc -2.73 -0.57 1.02; Sc 2.89 -0.22 -0.94; Sc 1.71 -0.39 2.65; Sc 1.42 2.48 1.51"}}}}, "run_times": ["the guest's starting places, by geometry alone, 2 runs: 6 to 8 s each on 4 vCPUs (AMD EPYC 9755).", "relaxations with a learned potential, and not DFT, 24 runs (106 atoms): 4 to 16 s each on one shared H100.", "relaxations at each charge, in r²SCAN at the searches' cutoff, in our DFT code, 2 runs (106 atoms): 286 to 308 s each on one H100.", "relaxations at each charge, in r²SCAN at the searches' cutoff, in our DFT code, 7 runs (106 atoms): 1,507 to 3,235 s each on 4 vCPUs (AMD EPYC 9755).", "single points in r²SCAN, then r²SCAN+rVV10, then PBEsol, with the search for lower states, in our DFT code, 14 runs (105 to 106 atoms): 90 to 552 s each on 8 vCPUs (AMD EPYC, AMD EPYC 9755).", "single points in HSE06, then DD-PBE0, with the search for lower states, in our DFT code, 2 runs (105 atoms): 17 to 23 s each on one H200.", "relaxations of the film with the guest taken out, in r²SCAN at the searches' cutoff, in our DFT code, 3 runs (105 atoms): 464 to 1,012 s each on 4 vCPUs (AMD EPYC 9755).", "single points in r²SCAN, with the search for lower states, in our DFT code, 3 runs (105 atoms): 195 to 386 s each on 8 vCPUs (AMD EPYC 9755).", "single points in HSE06, then DD-PBE0, with the search for lower states, in our DFT code, 12 runs (106 atoms): 29 to 40 s each on one H100.", "the free atom in r²SCAN, in our DFT code (1 atoms): 30 s on 8 vCPUs (AMD EPYC).", "the free atom in r²SCAN+rVV10, in our DFT code (1 atoms): 38 s on 8 vCPUs (AMD EPYC).", "the free atom in PBEsol, in our DFT code (1 atoms): 22 s on 8 vCPUs (AMD EPYC).", "the free atom in HSE06, in our DFT code (1 atoms): 49 s on 8 vCPUs (AMD EPYC).", "the free atom in DD-PBE0, in our DFT code (1 atoms): 105 s on 8 vCPUs (AMD EPYC 9755).", "the guest's own crystal, relaxed in r²SCAN, in our DFT code (2 atoms): 19 s on 8 vCPUs (AMD EPYC).", "the guest's own crystal, relaxed in r²SCAN+rVV10, in our DFT code (2 atoms): 22 s on 8 vCPUs (AMD EPYC).", "the guest's own crystal, relaxed in PBEsol, in our DFT code (2 atoms): 13 s on 8 vCPUs (AMD EPYC)."]}